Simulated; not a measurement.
{"material": "amorphous Al₀.₇Ca₀.₃O₁.₃₅ on 3C-SiC", "family": "amorphous insulators on silicon, germanium and other cubic channels", "design": {"channel": "3C-SiC", "host": "Al", "guest": "Ca", "share": 0.3, "nitrogen": 0}, "what": "one cell of amorphous Al₀.₇Ca₀.₃O₁.₃₅", "formula": "Al36Ca15O69", "method": "Quenched from the melt with the learned potential PET-MAD, which also gave the vibrations, and relaxed with its cell in r²SCAN (our DFT code). The gap with vibrations is from one snapshot, so its difference from the gap at rest is noisy. A gap is at Γ. It passes over one filled level for every 20 anions, and up to as many empty ones that are spread over fewer than ten atoms. Our DFT code is version 0.2.0, and VASP is version 6.6.1, in our patched build r10. PET-MAD gives forces in two ways, as the gradient of its energy and by a quicker direct prediction, which needn't agree with it. This cell was quenched with the gradient, and the glasses in the method's own check against measurements with the direct forces. The optical permittivity is from r²SCAN in VASP.", "check_against_measurements": {"summary": "This method failed its check, against internal photoemission from one group on 12 channels and photoemission from seven groups on silicon. Between channels, a change in the insulator's conduction edge over the channel's valence edge was 0.68 eV off (root mean square), where 0.5 was allowed and predicting no change gives 0.70. A change of insulator was 0.69 eV off for electrons, against 0.64, and 0.87 for holes, against 0.92. Without silica, both were about twice as far off as predicting no change. Against internal photoemission, the conduction edges of insulators other than silica lay 0.5 eV too low on silicon, on average, and 0.5 eV too high on germanium. Barriers for holes were 0.7 eV too high on average, and Al₂O₃'s and HfO₂'s on silicon 0.9 to 2.3 eV too high. Nine of the alloy channels weren't compared, SiGe among them. The channel's gap, which the barrier for electrons subtracts, is unchecked, as are the density, the permittivity and the bonds.", "properties": {}}, "caveats": ["By our own rule, a cell is partly crystallised if its cations' strongest Bragg peak is over half a perfect crystal's. Glassy ones have 0.15 to 0.4 of it, and some lie between.", "The hybrid's gaps of these glasses can miss those of real films by about 2 eV either way. Silica's is 9.9 eV against a measured 8.9 (Afanas'ev and Stesmans, 2000)."], "quench_ps": 13.8, "partly_crystallised": false, "density_g_cm3": 2.724, "optical_permittivity_zz": 2.624, "gap_ev": {"r2scan": 4.186, "hse06": 5.214, "dielectric_dependent_pbe0": 7.2, "dielectric_dependent_pbe0_with_vibrations": 7.07}, "cations": {"Al": {"anions_around": 4.139, "median_bond_angstrom": 1.767}, "Ca": {"anions_around": 5.467, "median_bond_angstrom": 2.386}}, "largest_force_left_ev_angstrom": 0.03, "structure_from_learned_potential": {"lattice_angstrom": [[11.806, 0.0, 0.0], [0.0, 11.806, 0.0], [0.0, 0.0, 11.806]], "sites_fractional": [["Ca", 0.0896, 0.1314, 0.2706], ["Al", 0.9302, 0.1094, 0.8265], ["Ca", 0.9651, 0.8589, 0.72], ["Al", 0.3867, 0.9722, 0.3534], ["Ca", 0.2223, 0.7724, 0.1861], ["O", 0.4395, 0.0824, 0.2736], ["O", 0.0176, 0.0035, 0.887], ["O", 0.6733, 0.0065, 0.5351], ["O", 0.152, 0.5216, 0.5781], ["Al", 0.9876, 0.6487, 0.2946], ["O", 0.7714, 0.5887, 0.5061], ["Al", 0.4959, 0.1616, 0.7513], ["O", 0.2476, 0.3534, 0.4467], ["O", 0.9107, 0.5175, 0.2991], ["Al", 0.0708, 0.2366, 0.6247], ["Al", 0.6442, 0.8694, 0.4427], ["O", 0.031, 0.9468, 0.3902], ["Al", 0.8897, 0.2635, 0.4529], ["O", 0.6221, 0.1808, 0.4023], ["Al", 0.4767, 0.7809, 0.9948], ["O", 0.0887, 0.7378, 0.8999], ["O", 0.4244, 0.6382, 0.2029], ["O", 0.5971, 0.4079, 0.5691], ["O", 0.7767, 0.5703, 0.9094], ["O", 0.4962, 0.8534, 0.869], ["O", 0.2537, 0.5983, 0.7977], ["Al", 0.4259, 0.9543, 0.7905], ["O", 0.1449, 0.4592, 0.2659], ["Ca", 0.1829, 0.0701, 0.801], ["O", 0.9962, 0.0788, 0.1219], ["O", 0.6038, 0.4808, 0.2599], ["O", 0.6457, 0.7804, 0.5639], ["Al", 0.8505, 0.5656, 0.7826], ["O", 0.2677, 0.8844, 0.8135], ["O", 0.3826, 0.4115, 0.2492], ["O", 0.5013, 0.9395, 0.4514], ["O", 0.8658, 0.0333, 0.7146], ["O", 0.8495, 0.1985, 0.9119], ["Al", 0.5697, 0.1448, 0.2647], ["Al", 0.2416, 0.4088, 0.5857], ["O", 0.2626, 0.0133, 0.424], ["Ca", 0.7405, 0.8462, 0.1676], ["Ca", 0.0463, 0.4567, 0.433], ["Al", 0.4668, 0.5264, 0.2907], ["Al", 0.3801, 0.5453, 0.7497], ["Ca", 0.7338, 0.6101, 0.311], ["Al", 0.0117, 0.9583, 0.0339], ["Al", 0.2509, 0.3683, 0.3018], ["Ca", 0.3031, 0.1821, 0.5115], ["O", 0.1728, 0.4863, 0.0116], ["O", 0.5546, 0.6585, 0.9592], ["O", 0.4455, 0.481, 0.861], ["O", 0.9566, 0.2835, 0.3196], ["Al", 0.7462, 0.4556, 0.563], ["O", 0.6127, 0.4309, 0.0213], ["O", 0.3677, 0.8389, 0.2936], ["Al", 0.734, 0.0708, 0.3851], ["Al", 0.9083, 0.8634, 0.401], ["O", 0.845, 0.1222, 0.4737], ["O", 0.6011, 0.7689, 0.3337], ["O", 0.8105, 0.6996, 0.7243], ["O", 0.7689, 0.9234, 0.3677], ["Al", 0.3886, 0.284, 0.1605], ["Al", 0.2092, 0.8164, 0.9383], ["O", 0.5404, 0.8384, 0.1153], ["Al", 0.0959, 0.5003, 0.1333], ["Al", 0.6286, 0.2617, 0.5301], ["O", 0.0617, 0.6469, 0.1637], ["O", 0.5512, 0.2661, 0.8382], ["O", 0.7947, 0.4549, 0.7018], ["O", 0.3883, 0.3313, 0.0236], ["Ca", 0.8283, 0.1578, 0.0986], ["O", 0.0345, 0.1987, 0.7646], ["Ca", 0.4443, 0.7473, 0.5081], ["O", 0.8927, 0.8691, 0.0505], ["Al", 0.1272, 0.9974, 0.491], ["Al", 0.4882, 0.5064, 0.5645], ["O", 0.0736, 0.6591, 0.4142], ["Ca", 0.6107, 0.7232, 0.7787], ["Ca", 0.924, 0.6851, 0.0183], ["O", 0.3258, 0.7513, 0.0119], ["O", 0.3708, 0.0966, 0.8064], ["Al", 0.4877, 0.7707, 0.2346], ["O", 0.1508, 0.897, 0.052], ["Al", 0.1394, 0.6664, 0.5479], ["Al", 0.7779, 0.0838, 0.6115], ["O", 0.5404, 0.2597, 0.1764], ["Al", 0.1096, 0.6332, 0.7952], ["O", 0.743, 0.6505, 0.1201], ["Al", 0.9012, 0.3877, 0.2224], ["O", 0.8865, 0.7549, 0.3002], ["O", 0.3987, 0.9176, 0.6426], ["O", 0.4586, 0.5647, 0.434], ["O", 0.0759, 0.7136, 0.6733], ["Al", 0.6698, 0.5801, 0.0112], ["O", 0.1033, 0.1417, 0.5131], ["O", 0.3737, 0.4442, 0.6354], ["Al", 0.636, 0.3767, 0.1619], ["O", 0.2584, 0.2389, 0.2269], ["O", 0.4853, 0.6214, 0.666], ["O", 0.708, 0.2088, 0.6473], ["O", 0.7736, 0.3296, 0.1757], ["Ca", 0.7345, 0.3084, 0.8096], ["O", 0.8851, 0.8183, 0.5398], ["O", 0.9935, 0.5391, 0.8215], ["Al", 0.5248, 0.0125, 0.587], ["O", 0.4881, 0.1714, 0.5919], ["O", 0.2079, 0.2848, 0.6574], ["Al", 0.4975, 0.3664, 0.9329], ["O", 0.7648, 0.3421, 0.4687], ["Ca", 0.346, 0.5483, 0.0112], ["O", 0.263, 0.7498, 0.558], ["Al", 0.2568, 0.8572, 0.6604], ["O", 0.7007, 0.0783, 0.2336], ["Ca", 0.047, 0.3795, 0.9173], ["Al", 0.7829, 0.7185, 0.5785], ["O", 0.9793, 0.4121, 0.0984], ["O", 0.1426, 0.9493, 0.6324], ["O", 0.5589, 0.0246, 0.7351], ["O", 0.9762, 0.3248, 0.5556]]}, "structure_after_r2scan": {"lattice_angstrom": [[11.644, -0.203, -0.033], [-0.203, 12.059, -0.213], [-0.033, -0.213, 11.627]], "sites_fractional": [["Ca", 0.0826, 0.1309, 0.2757], ["Al", 0.9326, 0.1113, 0.8249], ["Ca", 0.9678, 0.8622, 0.7214], ["Al", 0.39, 0.9633, 0.3542], ["Ca", 0.2051, 0.7904, 0.1927], ["O", 0.4375, 0.0715, 0.2727], ["O", 0.0151, 0.0073, 0.8875], ["O", 0.6762, 0.0077, 0.5336], ["O", 0.1525, 0.521, 0.581], ["Al", 0.9857, 0.6447, 0.2976], ["O", 0.7614, 0.5905, 0.5061], ["Al", 0.4993, 0.1635, 0.7523], ["O", 0.2449, 0.3539, 0.4419], ["O", 0.9055, 0.5156, 0.2973], ["Al", 0.0757, 0.231, 0.622], ["Al", 0.6477, 0.8687, 0.4482], ["O", 0.036, 0.9399, 0.3858], ["Al", 0.889, 0.2651, 0.4487], ["O", 0.622, 0.1757, 0.4016], ["Al", 0.4784, 0.7894, 0.9976], ["O", 0.091, 0.7417, 0.9098], ["O", 0.4358, 0.6293, 0.1996], ["O", 0.5937, 0.4044, 0.5647], ["O", 0.7656, 0.5662, 0.9053], ["O", 0.5028, 0.8635, 0.8753], ["O", 0.2583, 0.6097, 0.8015], ["Al", 0.4328, 0.9597, 0.7964], ["O", 0.1436, 0.4577, 0.2628], ["Ca", 0.1882, 0.075, 0.809], ["O", 0.9834, 0.0743, 0.1268], ["O", 0.6057, 0.473, 0.2679], ["O", 0.6484, 0.7859, 0.5723], ["Al", 0.8485, 0.5688, 0.782], ["O", 0.2699, 0.8898, 0.8187], ["O", 0.38, 0.4086, 0.2383], ["O", 0.5037, 0.9333, 0.4521], ["O", 0.8702, 0.0344, 0.7077], ["O", 0.8505, 0.2003, 0.9082], ["Al", 0.5668, 0.1406, 0.2608], ["Al", 0.2391, 0.4089, 0.5839], ["O", 0.2696, 0.0073, 0.429], ["Ca", 0.7434, 0.8439, 0.1671], ["Ca", 0.0445, 0.4563, 0.4312], ["Al", 0.4681, 0.5212, 0.2892], ["Al", 0.3811, 0.5479, 0.7541], ["Ca", 0.7305, 0.6123, 0.3086], ["Al", 0.0071, 0.9591, 0.0334], ["Al", 0.2471, 0.3673, 0.2954], ["Ca", 0.3084, 0.1863, 0.499], ["O", 0.1775, 0.4889, 0.0094], ["O", 0.5465, 0.6646, 0.9556], ["O", 0.4329, 0.4769, 0.8662], ["O", 0.9536, 0.2872, 0.3129], ["Al", 0.7434, 0.4578, 0.5571], ["O", 0.5974, 0.436, 0.0267], ["O", 0.3663, 0.8294, 0.2943], ["Al", 0.732, 0.0667, 0.3812], ["Al", 0.9085, 0.8612, 0.3999], ["O", 0.8474, 0.1253, 0.4673], ["O", 0.6001, 0.7629, 0.342], ["O", 0.8126, 0.7005, 0.7277], ["O", 0.771, 0.922, 0.3651], ["Al", 0.3832, 0.2769, 0.1536], ["Al", 0.2118, 0.8263, 0.9445], ["O", 0.546, 0.8375, 0.1238], ["Al", 0.0972, 0.5024, 0.1307], ["Al", 0.6302, 0.2605, 0.5301], ["O", 0.0625, 0.6448, 0.1661], ["O", 0.5552, 0.275, 0.8338], ["O", 0.7991, 0.457, 0.6949], ["O", 0.3801, 0.3035, 0.0117], ["Ca", 0.8211, 0.1557, 0.0933], ["O", 0.0418, 0.1979, 0.7654], ["Ca", 0.4473, 0.742, 0.5107], ["O", 0.8922, 0.8618, 0.0446], ["Al", 0.1322, 0.9936, 0.4916], ["Al", 0.4901, 0.5057, 0.5652], ["O", 0.0718, 0.6538, 0.4194], ["Ca", 0.6143, 0.7344, 0.7797], ["Ca", 0.9224, 0.6816, 0.019], ["O", 0.326, 0.7646, 0.0211], ["O", 0.3766, 0.0969, 0.8121], ["Al", 0.4887, 0.7639, 0.2371], ["O", 0.1501, 0.9098, 0.0565], ["Al", 0.1406, 0.6628, 0.554], ["Al", 0.7826, 0.0897, 0.6089], ["O", 0.5356, 0.2544, 0.1773], ["Al", 0.1115, 0.6391, 0.8017], ["O", 0.7358, 0.6519, 0.119], ["Al", 0.8982, 0.3873, 0.2157], ["O", 0.8878, 0.7503, 0.2986], ["O", 0.4041, 0.9171, 0.6467], ["O", 0.4562, 0.561, 0.435], ["O", 0.0756, 0.7142, 0.6792], ["Al", 0.6576, 0.5815, 0.0083], ["O", 0.1079, 0.1354, 0.5086], ["O", 0.3724, 0.4484, 0.6361], ["Al", 0.6309, 0.3739, 0.1612], ["O", 0.2535, 0.2344, 0.2266], ["O", 0.4925, 0.6195, 0.6715], ["O", 0.7142, 0.2123, 0.6456], ["O", 0.7688, 0.3267, 0.1651], ["Ca", 0.7415, 0.3169, 0.8113], ["O", 0.8855, 0.8165, 0.5387], ["O", 0.9916, 0.5458, 0.8283], ["Al", 0.5262, 0.012, 0.5885], ["O", 0.4891, 0.1667, 0.5919], ["O", 0.2135, 0.2858, 0.6535], ["Al", 0.4863, 0.3643, 0.9306], ["O", 0.7668, 0.3426, 0.4663], ["Ca", 0.3484, 0.5672, 0.0142], ["O", 0.2651, 0.7492, 0.5618], ["Al", 0.2589, 0.8595, 0.6631], ["O", 0.6976, 0.0737, 0.2293], ["Ca", 0.0514, 0.3828, 0.9091], ["Al", 0.7822, 0.7186, 0.5808], ["O", 0.9772, 0.4145, 0.0912], ["O", 0.1448, 0.9482, 0.6343], ["O", 0.5659, 0.0322, 0.7384], ["O", 0.9849, 0.3187, 0.5531]]}, "run_times": ["r²SCAN and HSE06 on the channel's crystal in our DFT code (8 atoms): 9 s on 16 vCPUs (AMD EPYC).", "melt and quench of the insulator on the channel with PET-MAD, 10 runs (244 atoms): 1,217 to 2,114 s each on 16 vCPUs (AMD EPYC).", "r²SCAN relaxation of the stack in our DFT code, 10 runs (244 atoms): 68 to 233 s each on 16 vCPUs (AMD EPYC, Intel Xeon).", "melt, quench and vibrations of the glass with PET-MAD, on its energy's gradient, 6 runs (120 atoms): 6,533 to 6,883 s each on 4 vCPUs (AMD EPYC).", "r²SCAN relaxation of the glass in our DFT code, 6 runs (120 atoms): 130 to 275 s each on 16 vCPUs (AMD EPYC, Intel Xeon).", "levels of the glass in our DFT code, once with HSE06 and twice with dielectric-dependent PBE0, 6 runs (120 atoms): 269 to 427 s each on 16 vCPUs (AMD EPYC, Intel Xeon)."]}